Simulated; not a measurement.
{"formula": "SrYIn2", "space_group": "P4/mmm", "property": "optical response and colour of a metal", "method": {"name": "r²SCAN", "program": "dft", "known_error": "In our tests on 21 metals, its reflectance near 633 nm missed the measured one by 4 percentage points in the median, but by 19 to 28 in copper, TiN and AuAl₂, and in an earlier test by 38 in VN."}, "notes": ["The spectrum is that of independent particles, without local fields or spin–orbit coupling. The free electrons' damping isn't calculated, but taken as 0.1 eV. The transitions between bands are smeared by 0.1 eV, and their lifetimes, which would smooth peaks and dips, are left out.", "A reflectance is a flat surface's at normal incidence, and the colour is that of its mirror reflection in daylight. They and ε are means over polarisations. The film is free-standing and has that mean ε, and the sunlight is AM1.5G. The sphere is far smaller than the wavelength, and a value for a range is a mean over photon energy.", "The lowest plasmon is taken as the first energy at which ε₁ rises through zero with an ε₂ under 2, or under 5 if that zero is sharp. The strongest peak of energy loss can lie far higher. Over 8 eV ε₁ often grazes zero, so the plasmon can be many eV wide, and another zero could have counted. Its energy hasn't been tested against measurement."], "caution": "The crystal's structure or ground state is in some doubt; see the notes after the results.", "values": {"unscreened_plasma_energy_of_free_electrons_eV": 4.61, "polarisation_of_plasmon_and_onset": "none, as they are those of the mean ε", "lowest_plasmon_eV": 11.58, "interband_onset_eV": null, "reflectance_percent": {"450 nm": 67, "550 nm": 62, "633 nm": 60, "650 nm": 59}, "permittivity_at_633_nm": {"ε1": -2.8, "ε2": 26}, "interband_ε2": {"0.5 eV": 14, "0.75 eV": 24, "1 eV": 21, "1.25 eV": 20, "1.5 eV": 22, "2 eV": 26, "3 eV": 8.0, "5 eV": 3.9}, "plasmonic_quality_−ε1/ε2_at_633_nm": 0.1, "colour_CIELAB": {"L*": 83, "a*": -1, "b*": -3, "C*": 4}, "sunlight_absorbed_by_an_opaque_piece_percent": 40, "daylight_through_a_10_nm_film_percent": 19, "width_of_hyperbolic_range_eV": 0.0, "absorption_of_a_small_sphere_in_water_um2_per_um3": {"400 to 700 nm": 17, "700 to 1350 nm": 5.9}, "mean_interband_ε2_from_800_to_2500_nm": 22}, "structure": {"cell": {"a": 5.561, "c": 3.806}, "sites": [["Y", "1a", 0, 0, 0], ["Sr", "1c", 0.5, 0.5, 0], ["In", "2e", 0, 0.5, 0.5]], "relaxed_in": "r²SCAN", "starting_structure": "a guess, made by putting other elements into a known structure and scaling its cell"}, "ground_state": {"method": "r²SCAN", "program": "dft", "energy_above_hull_meV_per_atom": 73, "magnetic_order": "none"}, "notes_on_the_results": {"notes": ["The mean ε₁ first rises through zero at 1.16 eV, but with an ε₂ of 22 that is too damped to count as a plasmon. The lowest zero that is sharp, or has little loss, is the plasmon at 11.58 eV.", "Up to 8 eV, the mean ε₂ of the transitions between bands has local peaks of 25 at 0.7 eV and 27 at 1.9 eV. It is already over 1 at 0.3 eV, the lowest energy that is looked at, so no onset is given. A clear window, in which it stays under 1 just above the plasmon, is looked for only where the plasmon lies under 5 eV.", "At 633 nm, depending on the polarisation, it reflects 58% across c and 64% along c, a contrast of 6 points.", "The absorption of a small sphere of it in water has no strong, clear peak between 0.5 and 5 eV, but rises to 123 μm² per μm³ by 5 eV. The sphere's plasmon needs ε₁ near −3.5 and a small ε₂.", "From 0.93 eV to 1.42 eV, ε₁ is negative for one polarisation and positive for another, and that is the widest of several such stretches. But to count as hyperbolic it has to be larger in size than ε₂ in both, and no such range is 0.05 eV wide. Within that stretch it comes nearest at 1.03 eV, where ε is −7.1 + 25i across c and 5.9 + 19i along c.", "The remaining notes are on the crystal's structure and ground state.", "The crystal's relaxation moved far from the starting structure.", "Another structure of this formula, one from Alexandria in space group P4/mmm too but with its atoms arranged differently, lies 55 meV per atom below the crystal."]}, "run_times": {"this_property": ["r²SCAN single point with independent-particle optics (4 atoms, 504 k-points, 252-point k-mesh for the optics, 68 bands, k·p interpolation between the k-points): 26 s on 4 vCPUs (AMD EPYC)."]}}